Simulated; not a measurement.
{"material": "amorphous Al₂Zr₂O₇ on Si", "family": "amorphous insulators on silicon, germanium and other cubic channels", "design": {"channel": "Si", "host": "Al", "guest": "Zr", "share": 0.5, "nitrogen": 0}, "what": "one periodic stack of amorphous Al₂Zr₂O₇ and Si(001), with two interfaces", "formula": "Al22Zr22O93Si88", "method": "A stack is periodic, with two abrupt interfaces on Si(001), and has no native oxide, interlayer, hydrogen or fixed charge. The insulator has just enough extra anions to take the electrons of the faces' cut bonds. The insulator was melted and quenched between the faces by the learned potential PET-MAD, with every mass set to 25 u, under restraints that keep the channel whole, its back bonds free of anions, the anions apart and the film unpolarised. Then r²SCAN relaxed it for up to about eight steps at one k-point, with the channel's inner planes held, and lined up the two sides by the potentials at their atoms. The insulator's edges are medians over 6 cells of the glass alone, which PET-MAD quenched and r²SCAN relaxed. They are from PBE0 with 1/ε∞ of exact exchange, in one snapshot of PET-MAD's zero-point and 300 K vibrations. The channel's edges are HSE06's at r²SCAN's lattice, with the valence edge raised as spin–orbit coupling raises r²SCAN's. The code is our DFT code, but for the channel's lattice and spin–orbit shift and the glass's ε∞, which are VASP's.", "check_against_measurements": {"summary": "This method failed its check, against internal photoemission from one group on 12 channels and photoemission from seven groups on silicon. Between channels, a change in the insulator's conduction edge over the channel's valence edge was 0.68 eV off (root mean square), where 0.5 was allowed and predicting no change gives 0.70. A change of insulator was 0.69 eV off for electrons, against 0.64, and 0.87 for holes, against 0.92. Without silica, both were about twice as far off as predicting no change. Against internal photoemission, the conduction edges of insulators other than silica lay 0.5 eV too low on silicon, on average, and 0.5 eV too high on germanium. Barriers for holes were 0.7 eV too high on average, and Al₂O₃'s and HfO₂'s on silicon 0.9 to 2.3 eV too high. Nine of the alloy channels weren't compared, SiGe among them. The channel's gap, which the barrier for electrons subtracts, is unchecked, as are the density, the permittivity and the bonds.", "properties": {}}, "caveats": ["The potential feels no long-range field, and it sets where the ions near the interface end up, and so the interface's dipole. Melting eight pairs again in r²SCAN moved their mean barriers by up to 0.7 eV, and the standard errors leave that out.", "A stack has a gap if r²SCAN gives it over 0.3 eV at its one k-point. The others are averaged in, and the mean is unsound if they are the majority.", "By our own rule, a cell is partly crystallised if its cations' strongest Bragg peak is over half a perfect crystal's. Glassy ones have 0.15 to 0.4 of it, and some lie between.", "The hybrid's gaps of these glasses can miss those of real films by about 2 eV either way. Silica's is 9.9 eV against a measured 8.9 (Afanas'ev and Stesmans, 2000)."], "against_photoemission": "This very pair wasn't compared. In the check's Al₂O₃ on Si, the insulator's conduction edge over the channel's valence edge is 1.37 eV below the median of 4 series of measurements (whose values span 0.6 eV), and the barrier for holes is 1.87 eV above the median of 6 series of measurements (whose values span 1.0 eV). In the check's Al₂Hf₂O₇ on Si, the insulator's conduction edge over the channel's valence edge is 0.76 eV below one group's measured value, and the barrier for holes is 1.77 eV above one group's measured value. In the check's AlLaO₃ on Si, the insulator's conduction edge over the channel's valence edge is within 0.1 eV of one group's measured value, and the barrier for holes is 0.36 eV above what follows from that group's gap of the insulator. In the check's ZrO₂ on Si, the insulator's conduction edge over the channel's valence edge is 0.57 eV below the median of 3 series of measurements (whose values span 1.0 eV), and the barrier for holes is 0.30 eV above the median of 3 series of measurements (whose values span 0.6 eV). This design may miss by another amount.", "this_stack": {"electron_barrier_ev": 1.211, "hole_barrier_ev": 4.004, "r2scan_gap_at_one_k_point_ev": 0.94}, "mean_of_all_stacks": {"electron_barrier_ev": 1.27, "hole_barrier_ev": 3.947, "percent_with_a_gap": 100.0}, "partly_crystallised": false, "strongest_bragg_peak_of_the_cations": 0.225, "mean_atom_of_the_channel_faces": {"bonds_to_insulator_anions": 2.0, "bonds_to_insulator_cations": 0.062, "bonds_along_the_face": 0.0, "share_with_under_four_bonds": 0.0}, "largest_force_left_ev_angstrom": 0.065, "quench_ps": 14.1, "structure_from_learned_potential": {"lattice_angstrom": [[10.88, 0.0, 0.0], [0.0, 10.88, 0.0], [0.0, 0.0, 30.62]], "sites_fractional": [["Si", 0.0145, 0.0158, 0.442], ["Si", 0.22, 0.2211, 0.4437], ["Si", 0.9946, 0.4687, 0.4476], ["Si", 0.2657, 0.7802, 0.4468], ["Si", 0.4895, 0.9701, 0.448], ["Si", 0.7744, 0.2748, 0.443], ["Si", 0.5222, 0.5223, 0.4469], ["Si", 0.7421, 0.7337, 0.4449], ["Si", 0.1253, 0.3675, 0.398], ["Si", 0.3806, 0.1209, 0.4047], ["Si", 0.1289, 0.879, 0.3987], ["Si", 0.3714, 0.627, 0.4045], ["Si", 0.6264, 0.379, 0.4011], ["Si", 0.8745, 0.1272, 0.3989], ["Si", 0.6276, 0.8708, 0.4002], ["Si", 0.8886, 0.6228, 0.4039], ["Si", 0.9983, 0.2487, 0.3536], ["Si", 0.2552, 0.0042, 0.3557], ["Si", 0.0029, 0.75, 0.3565], ["Si", 0.2517, 0.5005, 0.3572], ["Si", 0.4998, 0.25, 0.3579], ["Si", 0.7492, 0.9998, 0.3559], ["Si", 0.4984, 0.7469, 0.3564], ["Si", 0.7545, 0.5046, 0.3569], ["Si", 0.125, 0.125, 0.3109], ["Si", 0.375, 0.375, 0.3109], ["Si", 0.125, 0.625, 0.3109], ["Si", 0.375, 0.875, 0.3109], ["Si", 0.625, 0.125, 0.3109], ["Si", 0.875, 0.375, 0.3109], ["Si", 0.625, 0.625, 0.3109], ["Si", 0.875, 0.875, 0.3109], ["Si", 0.0, 0.0, 0.2665], ["Si", 0.25, 0.25, 0.2665], ["Si", 0.0, 0.5, 0.2665], ["Si", 0.25, 0.75, 0.2665], ["Si", 0.5, 0.0, 0.2665], ["Si", 0.75, 0.25, 0.2665], ["Si", 0.5, 0.5, 0.2665], ["Si", 0.75, 0.75, 0.2665], ["Si", 0.125, 0.375, 0.2221], ["Si", 0.375, 0.125, 0.2221], ["Si", 0.125, 0.875, 0.2221], ["Si", 0.375, 0.625, 0.2221], ["Si", 0.625, 0.375, 0.2221], ["Si", 0.875, 0.125, 0.2221], ["Si", 0.625, 0.875, 0.2221], ["Si", 0.875, 0.625, 0.2221], ["Si", 0.0, 0.25, 0.1777], ["Si", 0.25, 0.0, 0.1777], ["Si", 0.0, 0.75, 0.1777], ["Si", 0.25, 0.5, 0.1777], ["Si", 0.5, 0.25, 0.1777], ["Si", 0.75, 0.0, 0.1777], ["Si", 0.5, 0.75, 0.1777], ["Si", 0.75, 0.5, 0.1777], ["Si", 0.125, 0.125, 0.1332], ["Si", 0.375, 0.375, 0.1332], ["Si", 0.125, 0.625, 0.1332], ["Si", 0.375, 0.875, 0.1332], ["Si", 0.625, 0.125, 0.1332], ["Si", 0.875, 0.375, 0.1332], ["Si", 0.625, 0.625, 0.1332], ["Si", 0.875, 0.875, 0.1332], ["Si", 0.0035, 0.0002, 0.0881], ["Si", 0.2498, 0.2487, 0.0873], ["Si", 0.0016, 0.4993, 0.0901], ["Si", 0.2526, 0.7481, 0.0902], ["Si", 0.5055, 0.0024, 0.0875], ["Si", 0.7528, 0.2446, 0.0875], ["Si", 0.5054, 0.4999, 0.0894], ["Si", 0.7462, 0.7539, 0.0879], ["Si", 0.1265, 0.3816, 0.0439], ["Si", 0.3833, 0.128, 0.0429], ["Si", 0.1316, 0.8716, 0.0457], ["Si", 0.3871, 0.6341, 0.0467], ["Si", 0.6294, 0.3746, 0.0448], ["Si", 0.8857, 0.1273, 0.0412], ["Si", 0.637, 0.8895, 0.0398], ["Si", 0.874, 0.6225, 0.0479], ["Si", 0.9801, 0.2836, 0.9983], ["Si", 0.2723, 0.9825, 0.0028], ["Si", 0.9907, 0.7535, 0.005], ["Si", 0.2771, 0.4934, 0.0051], ["Si", 0.4838, 0.2811, 0.9987], ["Si", 0.8006, 0.981, 0.9922], ["Si", 0.483, 0.7853, 0.0015], ["Si", 0.7684, 0.486, 0.0018], ["Zr", 0.7759, 0.9026, 0.7074], ["Zr", 0.2168, 0.0137, 0.7573], ["Al", 0.6663, 0.1478, 0.7762], ["O", 0.9624, 0.639, 0.7898], ["Zr", 0.8678, 0.3894, 0.5918], ["O", 0.0471, 0.3565, 0.5784], ["O", 0.1076, 0.9345, 0.8089], ["O", 0.5438, 0.9424, 0.8927], ["O", 0.4077, 0.6703, 0.7235], ["O", 0.7999, 0.0233, 0.9419], ["O", 0.3472, 0.4103, 0.8919], ["O", 0.8637, 0.3539, 0.7351], ["Zr", 0.3587, 0.8, 0.6762], ["Al", 0.7609, 0.4137, 0.7716], ["Al", 0.483, 0.5272, 0.735], ["Al", 0.4132, 0.3972, 0.6665], ["Zr", 0.5872, 0.5589, 0.8267], ["O", 0.1929, 0.7412, 0.4906], ["O", 0.7959, 0.9826, 0.5627], ["O", 0.5282, 0.2644, 0.9489], ["Zr", 0.9624, 0.5175, 0.8466], ["O", 0.2812, 0.9146, 0.8838], ["Zr", 0.8865, 0.7123, 0.6161], ["O", 0.8669, 0.8616, 0.7664], ["Zr", 0.9488, 0.0312, 0.7955], ["O", 0.0933, 0.7311, 0.7048], ["O", 0.0634, 0.1119, 0.6449], ["O", 0.0475, 0.6089, 0.6138], ["Al", 0.0903, 0.6572, 0.7562], ["O", 0.9514, 0.8667, 0.6464], ["O", 0.0478, 0.3893, 0.8142], ["O", 0.3895, 0.3933, 0.7247], ["O", 0.2782, 0.6745, 0.8817], ["O", 0.711, 0.2193, 0.4858], ["Al", 0.2466, 0.5256, 0.9055], ["Zr", 0.621, 0.6429, 0.6369], ["O", 0.3644, 0.3503, 0.5647], ["O", 0.1188, 0.1161, 0.4576], ["O", 0.5641, 0.0057, 0.4914], ["O", 0.224, 0.8607, 0.5768], ["O", 0.254, 0.4128, 0.6505], ["O", 0.9487, 0.9541, 0.4833], ["O", 0.2411, 0.5575, 0.9605], ["Zr", 0.1504, 0.5626, 0.6653], ["O", 0.0622, 0.1707, 0.7738], ["O", 0.5384, 0.1467, 0.571], ["O", 0.1908, 0.1585, 0.8773], ["O", 0.7821, 0.521, 0.8203], ["O", 0.0493, 0.909, 0.9021], ["Zr", 0.6778, 0.616, 0.5301], ["O", 0.6093, 0.0293, 0.8122], ["O", 0.6166, 0.9026, 0.7368], ["O", 0.0238, 0.6962, 0.9578], ["O", 0.7219, 0.7209, 0.5832], ["Al", 0.4219, 0.4951, 0.5508], ["Zr", 0.1419, 0.3397, 0.7615], ["O", 0.4166, 0.2488, 0.6468], ["O", 0.438, 0.8165, 0.8172], ["O", 0.2141, 0.9286, 0.6591], ["O", 0.2775, 0.1697, 0.7204], ["O", 0.6014, 0.4021, 0.8696], ["O", 0.2078, 0.0464, 0.9617], ["O", 0.803, 0.2213, 0.5706], ["O", 0.8742, 0.372, 0.88], ["O", 0.8431, 0.9357, 0.8463], ["Zr", 0.1585, 0.7976, 0.8531], ["O", 0.8086, 0.0552, 0.67], ["O", 0.2034, 0.7059, 0.794], ["O", 0.882, 0.3723, 0.4579], ["O", 0.7249, 0.2818, 0.8045], ["O", 0.6272, 0.4934, 0.7589], ["Zr", 0.1554, 0.7163, 0.5532], ["Zr", 0.8913, 0.0957, 0.6103], ["O", 0.2659, 0.1288, 0.5988], ["O", 0.8786, 0.2723, 0.6456], ["O", 0.7932, 0.7439, 0.9032], ["Al", 0.3982, 0.247, 0.7515], ["O", 0.5448, 0.2002, 0.7475], ["Zr", 0.2127, 0.2199, 0.6588], ["O", 0.3184, 0.8694, 0.7405], ["O", 0.0265, 0.2384, 0.95], ["O", 0.0283, 0.0156, 0.571], ["O", 0.4998, 0.503, 0.5], ["Al", 0.9462, 0.7844, 0.9188], ["O", 0.7911, 0.4878, 0.5404], ["O", 0.2806, 0.6642, 0.6443], ["O", 0.7035, 0.1581, 0.88], ["O", 0.8048, 0.536, 0.6293], ["O", 0.5367, 0.746, 0.9532], ["O", 0.2481, 0.2913, 0.4892], ["O", 0.3009, 0.3015, 0.797], ["Al", 0.0713, 0.8837, 0.6833], ["O", 0.4329, 0.575, 0.7937], ["O", 0.8717, 0.3838, 0.9873], ["Al", 0.5734, 0.8798, 0.7915], ["Zr", 0.4367, 0.8033, 0.89], ["O", 0.5257, 0.5111, 0.6728], ["Al", 0.479, 0.3294, 0.8997], ["O", 0.7082, 0.5513, 0.9598], ["Al", 0.3126, 0.1875, 0.8395], ["O", 0.1378, 0.5161, 0.7339], ["O", 0.7566, 0.7458, 0.6717], ["Al", 0.9309, 0.9195, 0.5376], ["O", 0.3717, 0.8779, 0.9842], ["Al", 0.734, 0.3098, 0.8612], ["Al", 0.6656, 0.672, 0.9271], ["O", 0.8097, 0.0975, 0.7538], ["Zr", 0.6709, 0.1029, 0.5334], ["O", 0.9728, 0.7709, 0.5566], ["Al", 0.1675, 0.9968, 0.6026], ["O", 0.3797, 0.8718, 0.4607], ["O", 0.4536, 0.1923, 0.8674], ["O", 0.5614, 0.6546, 0.8819], ["O", 0.9953, 0.7036, 0.8671], ["O", 0.7685, 0.7593, 0.4964], ["Zr", 0.9189, 0.2043, 0.7043], ["O", 0.068, 0.492, 0.4937], ["O", 0.0836, 0.3021, 0.6983], ["Zr", 0.8362, 0.7623, 0.8203], ["O", 0.6375, 0.6213, 0.4567], ["O", 0.3313, 0.0718, 0.8011], ["O", 0.0373, 0.9882, 0.7256], ["Zr", 0.1765, 0.3958, 0.5357], ["Al", 0.3588, 0.7244, 0.7765], ["Al", 0.5673, 0.0779, 0.8657], ["O", 0.8912, 0.8594, 0.9859], ["O", 0.2699, 0.5581, 0.5501], ["O", 0.3729, 0.3813, 0.9964], ["Al", 0.4068, 0.2105, 0.5904], ["O", 0.515, 0.79, 0.6469], ["O", 0.6606, 0.7426, 0.8072], ["O", 0.9447, 0.1378, 0.859], ["Zr", 0.0432, 0.2791, 0.8885], ["Al", 0.1745, 0.0157, 0.9085], ["O", 0.5394, 0.5684, 0.5797], ["O", 0.0976, 0.4642, 0.8915], ["Al", 0.8293, 0.0531, 0.8874]]}, "structure_after_r2scan": {"lattice_angstrom": [[10.88, 0.0, 0.0], [0.0, 10.88, 0.0], [0.0, 0.0, 30.62]], "sites_fractional": [["Si", 0.008, 0.0142, 0.4406], ["Si", 0.2116, 0.22, 0.4428], ["Si", 0.9859, 0.469, 0.4467], ["Si", 0.2597, 0.7795, 0.444], ["Si", 0.4814, 0.9687, 0.4455], ["Si", 0.7684, 0.2737, 0.442], ["Si", 0.5143, 0.5215, 0.4448], ["Si", 0.7335, 0.7333, 0.444], ["Si", 0.1197, 0.3684, 0.398], ["Si", 0.3749, 0.1223, 0.4047], ["Si", 0.1232, 0.8794, 0.3975], ["Si", 0.3655, 0.6259, 0.4031], ["Si", 0.6214, 0.3783, 0.4006], ["Si", 0.8693, 0.1268, 0.3986], ["Si", 0.6228, 0.871, 0.3993], ["Si", 0.8827, 0.6239, 0.4042], ["Si", 0.9956, 0.247, 0.3535], ["Si", 0.2528, 0.0034, 0.3553], ["Si", 0.9999, 0.748, 0.3559], ["Si", 0.2482, 0.4978, 0.3563], ["Si", 0.4973, 0.2482, 0.3573], ["Si", 0.7471, 0.9982, 0.3553], ["Si", 0.4964, 0.745, 0.3557], ["Si", 0.7518, 0.5034, 0.3567], ["Si", 0.125, 0.125, 0.3109], ["Si", 0.375, 0.375, 0.3109], ["Si", 0.125, 0.625, 0.3109], ["Si", 0.375, 0.875, 0.3109], ["Si", 0.625, 0.125, 0.3109], ["Si", 0.875, 0.375, 0.3109], ["Si", 0.625, 0.625, 0.3109], ["Si", 0.875, 0.875, 0.3109], ["Si", 0.0, 0.0, 0.2665], ["Si", 0.25, 0.25, 0.2665], ["Si", 0.0, 0.5, 0.2665], ["Si", 0.25, 0.75, 0.2665], ["Si", 0.5, 0.0, 0.2665], ["Si", 0.75, 0.25, 0.2665], ["Si", 0.5, 0.5, 0.2665], ["Si", 0.75, 0.75, 0.2665], ["Si", 0.125, 0.375, 0.2221], ["Si", 0.375, 0.125, 0.2221], ["Si", 0.125, 0.875, 0.2221], ["Si", 0.375, 0.625, 0.2221], ["Si", 0.625, 0.375, 0.2221], ["Si", 0.875, 0.125, 0.2221], ["Si", 0.625, 0.875, 0.2221], ["Si", 0.875, 0.625, 0.2221], ["Si", 0.0, 0.25, 0.1777], ["Si", 0.25, 0.0, 0.1777], ["Si", 0.0, 0.75, 0.1777], ["Si", 0.25, 0.5, 0.1777], ["Si", 0.5, 0.25, 0.1777], ["Si", 0.75, 0.0, 0.1777], ["Si", 0.5, 0.75, 0.1777], ["Si", 0.75, 0.5, 0.1777], ["Si", 0.125, 0.125, 0.1332], ["Si", 0.375, 0.375, 0.1332], ["Si", 0.125, 0.625, 0.1332], ["Si", 0.375, 0.875, 0.1332], ["Si", 0.625, 0.125, 0.1332], ["Si", 0.875, 0.375, 0.1332], ["Si", 0.625, 0.625, 0.1332], ["Si", 0.875, 0.875, 0.1332], ["Si", 0.0024, 0.9998, 0.0879], ["Si", 0.2486, 0.2486, 0.0873], ["Si", 0.0004, 0.4994, 0.0897], ["Si", 0.2503, 0.7492, 0.0901], ["Si", 0.5041, 0.0028, 0.0873], ["Si", 0.7505, 0.2454, 0.0872], ["Si", 0.5041, 0.5001, 0.0891], ["Si", 0.7456, 0.7536, 0.0879], ["Si", 0.123, 0.379, 0.0433], ["Si", 0.3787, 0.1257, 0.0421], ["Si", 0.127, 0.8696, 0.0447], ["Si", 0.3818, 0.6321, 0.0467], ["Si", 0.6253, 0.3731, 0.0436], ["Si", 0.8813, 0.1242, 0.0408], ["Si", 0.6331, 0.8864, 0.0392], ["Si", 0.8702, 0.6211, 0.0472], ["Si", 0.9745, 0.2809, 0.9986], ["Si", 0.2678, 0.9795, 0.0019], ["Si", 0.9856, 0.751, 0.0039], ["Si", 0.2722, 0.4921, 0.0049], ["Si", 0.4772, 0.2792, 0.9983], ["Si", 0.7938, 0.9775, 0.9923], ["Si", 0.4768, 0.7824, 0.0018], ["Si", 0.7649, 0.4844, 0.0009], ["Zr", 0.7552, 0.8971, 0.7074], ["Zr", 0.1981, 0.0069, 0.7574], ["Al", 0.6481, 0.1423, 0.7761], ["O", 0.9415, 0.6335, 0.79], ["Zr", 0.8487, 0.3849, 0.5906], ["O", 0.0255, 0.3517, 0.5754], ["O", 0.0851, 0.923, 0.8073], ["O", 0.526, 0.9352, 0.8916], ["O", 0.399, 0.668, 0.724], ["O", 0.7856, 0.0235, 0.9421], ["O", 0.3286, 0.4022, 0.8908], ["O", 0.8473, 0.3468, 0.7353], ["Zr", 0.3418, 0.7949, 0.6763], ["Al", 0.7434, 0.4083, 0.7714], ["Al", 0.4669, 0.5212, 0.734], ["Al", 0.3891, 0.3947, 0.6645], ["Zr", 0.569, 0.5547, 0.8263], ["O", 0.1835, 0.7411, 0.4875], ["O", 0.778, 0.9791, 0.5606], ["O", 0.5165, 0.2578, 0.9478], ["Zr", 0.9445, 0.5137, 0.8476], ["O", 0.2654, 0.9074, 0.8834], ["Zr", 0.8681, 0.7085, 0.615], ["O", 0.8469, 0.8569, 0.7658], ["Zr", 0.931, 0.0273, 0.796], ["O", 0.0683, 0.7246, 0.7049], ["O", 0.0483, 0.1033, 0.6412], ["O", 0.0272, 0.6026, 0.6132], ["Al", 0.0696, 0.65, 0.7565], ["O", 0.9345, 0.8626, 0.645], ["O", 0.0307, 0.3872, 0.8142], ["O", 0.3699, 0.3889, 0.723], ["O", 0.264, 0.6677, 0.8809], ["O", 0.7024, 0.2174, 0.4844], ["Al", 0.2313, 0.5202, 0.9053], ["Zr", 0.6027, 0.6384, 0.6355], ["O", 0.348, 0.3492, 0.5645], ["O", 0.1121, 0.1138, 0.4571], ["O", 0.5544, 0.0039, 0.4895], ["O", 0.2017, 0.8504, 0.5754], ["O", 0.2276, 0.4031, 0.6503], ["O", 0.9396, 0.9495, 0.4811], ["O", 0.2349, 0.5557, 0.96], ["Zr", 0.1266, 0.5564, 0.6652], ["O", 0.0499, 0.1631, 0.7765], ["O", 0.5205, 0.1467, 0.5688], ["O", 0.1743, 0.152, 0.8764], ["O", 0.7632, 0.5124, 0.8203], ["O", 0.0347, 0.9064, 0.9013], ["Zr", 0.6613, 0.6158, 0.5285], ["O", 0.59, 0.0237, 0.8116], ["O", 0.5959, 0.8958, 0.7364], ["O", 0.0165, 0.6925, 0.9564], ["O", 0.7035, 0.7182, 0.5827], ["Al", 0.406, 0.4929, 0.5486], ["Zr", 0.1229, 0.333, 0.7622], ["O", 0.3953, 0.245, 0.6453], ["O", 0.4204, 0.8072, 0.8166], ["O", 0.1952, 0.9189, 0.6576], ["O", 0.2655, 0.157, 0.7189], ["O", 0.5829, 0.3971, 0.8691], ["O", 0.202, 0.0426, 0.9607], ["O", 0.7842, 0.2172, 0.5706], ["O", 0.8579, 0.3658, 0.8798], ["O", 0.8242, 0.9349, 0.8456], ["Zr", 0.1444, 0.7916, 0.8527], ["O", 0.7918, 0.0488, 0.6691], ["O", 0.1856, 0.6947, 0.7937], ["O", 0.8768, 0.3693, 0.4578], ["O", 0.7065, 0.2764, 0.804], ["O", 0.6108, 0.4886, 0.7578], ["Zr", 0.135, 0.7102, 0.5484], ["Zr", 0.8742, 0.0879, 0.6089], ["O", 0.2495, 0.1197, 0.5974], ["O", 0.8646, 0.2671, 0.6447], ["O", 0.7802, 0.7417, 0.9014], ["Al", 0.3813, 0.2419, 0.7489], ["O", 0.5279, 0.195, 0.7467], ["Zr", 0.196, 0.2091, 0.6579], ["O", 0.2936, 0.8599, 0.7401], ["O", 0.0184, 0.2329, 0.9497], ["O", 0.0081, 0.0064, 0.5688], ["O", 0.4866, 0.5014, 0.498], ["Al", 0.9327, 0.7827, 0.9195], ["O", 0.774, 0.4873, 0.5398], ["O", 0.2639, 0.6527, 0.6481], ["O", 0.6863, 0.1529, 0.8787], ["O", 0.7835, 0.5323, 0.6286], ["O", 0.5276, 0.7381, 0.9533], ["O", 0.2359, 0.2907, 0.4889], ["O", 0.2846, 0.2908, 0.7952], ["Al", 0.0524, 0.8778, 0.6828], ["O", 0.4149, 0.5636, 0.7929], ["O", 0.8682, 0.3822, 0.986], ["Al", 0.5541, 0.8731, 0.7916], ["Zr", 0.4203, 0.7955, 0.8939], ["O", 0.5045, 0.5056, 0.6707], ["Al", 0.4614, 0.3228, 0.8993], ["O", 0.7056, 0.5476, 0.958], ["Al", 0.2958, 0.1796, 0.8387], ["O", 0.1128, 0.5078, 0.7331], ["O", 0.7374, 0.7427, 0.6705], ["Al", 0.9093, 0.9115, 0.5345], ["O", 0.3669, 0.8745, 0.9819], ["Al", 0.7166, 0.3061, 0.8608], ["Al", 0.6551, 0.6668, 0.9261], ["O", 0.7909, 0.0914, 0.7536], ["Zr", 0.6553, 0.1027, 0.5316], ["O", 0.9522, 0.7641, 0.5549], ["Al", 0.147, 0.9887, 0.6009], ["O", 0.373, 0.8698, 0.4592], ["O", 0.4368, 0.1861, 0.8664], ["O", 0.5477, 0.6506, 0.8816], ["O", 0.9815, 0.7003, 0.8668], ["O", 0.7567, 0.7594, 0.4959], ["Zr", 0.8982, 0.1974, 0.7033], ["O", 0.0565, 0.4962, 0.4936], ["O", 0.0672, 0.2839, 0.6998], ["Zr", 0.8196, 0.7598, 0.8208], ["O", 0.6286, 0.6209, 0.4555], ["O", 0.3104, 0.0588, 0.8022], ["O", 0.0197, 0.9876, 0.724], ["Zr", 0.1604, 0.3927, 0.5348], ["Al", 0.3415, 0.7156, 0.7765], ["Al", 0.5502, 0.0719, 0.8654], ["O", 0.8849, 0.8556, 0.9821], ["O", 0.2537, 0.5556, 0.5489], ["O", 0.3691, 0.382, 0.9941], ["Al", 0.3878, 0.206, 0.5887], ["O", 0.4951, 0.7845, 0.645], ["O", 0.6451, 0.7374, 0.8066], ["O", 0.9281, 0.1345, 0.8586], ["Zr", 0.0288, 0.275, 0.8885], ["Al", 0.1607, 0.0108, 0.9084], ["O", 0.522, 0.568, 0.5777], ["O", 0.0811, 0.4609, 0.8915], ["Al", 0.8131, 0.0507, 0.8875]]}, "definitions": "The barrier for holes is the channel's valence edge less the insulator's, and that for electrons is the insulator's conduction edge less the channel's. By our own rule, the glass's valence edge passes over one filled level for every 20 anions, which in oxides usually puts it 0.2 to 0.7 eV under the highest, and with nitrogen can put it further. Its conduction edge passes over up to as many empty levels that are spread over fewer than ten atoms.", "run_times": ["r²SCAN and HSE06 on the channel's crystal in our DFT code (8 atoms): 26 s on 16 vCPUs (Intel Xeon).", "melt, quench and vibrations of the glass with PET-MAD, 6 runs (110 atoms): 1,083 to 4,447 s each on 4 vCPUs (AMD EPYC, Intel Xeon).", "r²SCAN relaxation of the glass in our DFT code, 6 runs (110 atoms): 102 to 348 s each on 16 vCPUs (AMD EPYC, Intel Xeon).", "levels of the glass in our DFT code, once with HSE06 and twice with dielectric-dependent PBE0, 6 runs (110 atoms): 188 to 1,112 s each on 16 vCPUs (AMD EPYC, Intel Xeon).", "melt and quench of the insulator on the channel with PET-MAD, 10 runs (225 atoms): 626 to 2,172 s each on 16 vCPUs (AMD EPYC, Intel Xeon).", "r²SCAN relaxation of the stack in our DFT code, 10 runs (225 atoms): 92 to 371 s each on 16 vCPUs (AMD EPYC, Intel Xeon)."]}